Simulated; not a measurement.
{"formula": "Ni3P", "space_group": "I-4", "property": "orbital make-up of the electronic states", "method": {"name": "r²SCAN, with Löwdin's projections of the states", "program": "our DFT code", "known_error": "In our tests on 61 crystals, our DFT code and VASP agreed within 0.05 eV on a centre and 1 point on a share nine times in ten, but another choice of orbitals often changes a share by 10 to 60% of itself, and typically moves a centre by 0.1 eV, or by 0.3 for an early metal's d and 0.7 for a metal's p."}, "notes": ["Our DFT code projects the states on free atoms' orbitals, made orthogonal by Löwdin's method, and our own script averages over energy, so counts and shares are approximate.", "A shell's centre is the mean energy of the middle 80% of its filled states, over all its element's atoms, and its marks are the means around their 10% and 90% points. Its count includes its share of the bonds, so a formally empty shell has one too.", "Energies are from the Fermi level, and states are counted down to −12 eV, or −17 for P 3p. A shell may have gaps between its marks, so its centre is a mean and needn't be a level. Weight in a distant band can pull a mark far out, and the centre too.", "Densities of states are of both spins, and are converged to about 5%, except beside narrow peaks and in dips. Those at the Fermi level are averaged over about 0.1 eV, so beside a steep edge they take in its tail.", "The rest of the states lies in shells that aren't named, such as most elements' outer s, or in no orbital, as between the atoms. Most metals' empty p shells aren't projected on, so their neighbours' counts and shares take in part of that weight."], "structure": {"cell": {"a": 8.866, "c": 4.328}, "sites": [["Ni", "8g", 0.0327, 0.1344, 0.2264], ["Ni", "8g", 0.0768, 0.6118, 0.0084], ["Ni", "8g", 0.1675, 0.7204, 0.4953], ["P", "8g", 0.0487, 0.2149, 0.7309]], "relaxed_in": "r²SCAN", "starting_structure": "a measured one from the Crystallography Open Database"}, "values": {"filled_shells": {"Ni 3d": {"electrons_per_atom": 8.9, "centre_eV": -2.2, "lower_mark_eV": -4.3, "upper_mark_eV": -0.7}, "P 3p": {"electrons_per_atom": 3.8, "centre_eV": -6.14, "lower_mark_eV": -8.0, "upper_mark_eV": -2.9}}, "states_at_the_fermi_level_per_eV_per_atom": 0.54, "mean_states_per_eV_per_atom_in_ranges_from_the_fermi_level": {"−1.5 to 0 eV": 1.61, "−0.3 to 0 eV": 0.64, "0 to 0.3 eV": 0.49, "0 to 1.5 eV": 0.39}, "shares_at_the_fermi_level_percent": {"Ni 3d": 78, "P 3p": 13, "the rest": 9}, "states_at_the_fermi_level_per_eV_per_atom_of_its_element": {"Ni 3d": 0.56, "P 3p": 0.27}}, "ground_state": {"method": "r²SCAN", "program": "our DFT code", "energy_above_hull_meV_per_atom": 0, "magnetic_order": "none"}, "notes_on_the_results": {"notes": ["Within 1.5 eV of the Fermi level the density of states, per eV and atom and averaged over about 0.1 eV, is highest (2.51) at −1.45 eV. Within 1.5 eV of the Fermi level it is lowest (0.30) at +0.65 eV."]}, "run_times": {"this_property": ["Our DFT code, r²SCAN single point with density of states (16 atoms, 9×9×9 k-mesh, 17×17×17 k-mesh for the density of states): 2.9 min on 16 vCPUs (AMD EPYC)."]}}